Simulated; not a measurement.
{"formula": "LaYCrN4", "space_group": "P2_1/m", "property": "Seebeck coefficient against doping and temperature", "of": {"carriers": "electrons"}, "method": {"name": "Boltzmann equation at a constant relaxation time, on HSE06's bands with spin–orbit coupling, as our own script fitted them to its levels and r²SCAN's", "program": "The DFT code and BoltzTraP2 26.3.1", "known_error": "In our only tests with gaps over 1 eV in r²SCAN, on three oxides and TiCoSb, whose gaps reach 2.2 eV, it fell short of all 14 measured coefficients, typically by a third."}, "notes": ["BoltzTraP2 interpolated the bands from 327 k-points that symmetry leaves distinct, and misses further points near the edges by about 1 meV.", "Each mass is that of one parabolic band with as many electrons and the same conductivity or Seebeck coefficient.", "The values without an axis are for grains of all orientations side by side. In so low a symmetry the axes are the conductivity's principal ones, which are found anew at each doping and temperature.", "While one sign of carrier conducts, the coefficient depends on how the relaxation time changes with energy, and not on its length. The second set of values has scattering in proportion to the density of states, which in doped crystals missed measurements by more, nearly always falling short, and sometimes had the wrong sign.", "The highest power factor is sought among the dopings of 10¹⁷ to 10²¹ per cm³ that give the coefficient the carriers' own sign, and leave the Fermi level within 0.5 eV of the gap.", "Doping only moves the Fermi level in the static crystal's bands, which is crude at 10²¹ per cm³. Phonon drag and polarons are left out, and whether the crystal can be so doped or so heated isn't calculated.", "The remaining notes are on the crystal's structure and ground state.", "The gap in r²SCAN is typically 20 to 30% too narrow, by our tests."], "values": {"net_doping_per_cm3": [1e+18, 1e+19, 1e+20, 1e+21], "seebeck_coefficient_microvolt_per_K": {"300 K": [-616, -418, -222, -51], "600 K": [-680, -481, -283, -93], "900 K": [-716, -517, -319, -126]}, "seebeck_coefficient_with_scattering_by_density_of_states_microvolt_per_K": {"300 K": [-596, -398, -208, -43], "600 K": [-665, -466, -269, -75], "900 K": [-695, -496, -298, -97]}, "seebeck_coefficient_by_axis_microvolt_per_K": {"best conducting": {"300 K": [-613, -415, -218, -47], "600 K": [-674, -476, -277, -86], "900 K": [-707, -509, -310, -115]}, "second": {"300 K": [-620, -422, -226, -53], "600 K": [-684, -485, -287, -94], "900 K": [-718, -520, -321, -126]}, "third": {"300 K": [-622, -424, -228, -66], "600 K": [-699, -501, -304, -128], "900 K": [-759, -561, -364, -184]}}, "conductivity_over_relaxation_time_1e18_per_ohm_m_s": {"300 K": [0.02, 0.2, 2.0, 20], "600 K": [0.02, 0.2, 2.0, 19], "900 K": [0.019, 0.19, 1.9, 18]}, "conductivity_over_relaxation_time_by_axis_1e18_per_ohm_m_s": {"best conducting": {"300 K": [0.031, 0.31, 3.1, 29], "600 K": [0.03, 0.3, 3.0, 27], "900 K": [0.028, 0.28, 2.8, 25]}, "second": {"300 K": [0.026, 0.26, 2.6, 28], "600 K": [0.027, 0.27, 2.7, 26], "900 K": [0.026, 0.26, 2.6, 24]}, "third": {"300 K": [0.0035, 0.035, 0.35, 4.0], "600 K": [0.0038, 0.038, 0.38, 4.3], "900 K": [0.0042, 0.042, 0.42, 4.7]}}, "fermi_level_above_the_conduction_band_bottom_eV": {"300 K": [-0.12, -0.06, 0.0, 0.15], "600 K": [-0.29, -0.18, -0.05, 0.14], "900 K": [-0.48, -0.3, -0.12, 0.12]}, "conductivity_mass_in_electron_masses": {"300 K": [1.4, 1.4, 1.4, 1.4], "600 K": [1.4, 1.4, 1.4, 1.5], "900 K": [1.5, 1.5, 1.5, 1.6]}, "seebeck_mass_in_electron_masses": {"300 K": [2.6, 2.6, 2.5, 1.7], "600 K": [2.1, 2.1, 2.1, 1.6], "900 K": [1.9, 1.9, 1.8, 1.6]}, "highest_power_factor_over_relaxation_time_1e10_W_per_m_K2_s": {"300 K": 11, "600 K": 22, "900 K": 31}, "doping_at_that_power_factor_per_cm3": {"300 K": 2e+20, "600 K": 4e+20, "900 K": 6e+20}, "seebeck_coefficient_at_that_power_factor_microvolt_per_K": {"300 K": -159, "600 K": -169, "900 K": -172}, "gap_of_these_bands_eV": 2.4}, "structure": {"cell": {"a": 5.566, "b": 5.528, "c": 6.913, "beta": 108.19}, "sites": [["La", "2e", 0.218, 0.25, 0.4316], ["Y", "2e", 0.2937, 0.25, 0.9618], ["Cr", "2e", 0.7397, 0.25, 0.8119], ["N", "2e", 0.9143, 0.25, 0.0602], ["N", "2e", 0.9383, 0.25, 0.6618], ["N", "4f", 0.4651, 0.5067, 0.2418]], "relaxed_in": "r²SCAN", "starting_structure": "a calculated one from the Alexandria database"}, "ground_state": {"method": "r²SCAN", "program": "dft", "energy_above_hull_meV_per_atom": 44, "magnetic_order": "none"}, "notes_on_the_results": {"notes": ["The bands are r²SCAN's, corrected by a fit to HSE06's own levels at 40 k-points. Near the edges the fit misses a point that is left out of it by about 8 meV, on average.", "The bands have a gap of 2.40 eV, against a gap of 1.65 eV in r²SCAN with spin–orbit coupling. HSE06 places f bands only roughly, so these results would be unreliable if the narrow f bands of La lay near a band edge, which this calculation doesn't tell.", "Within 0.3 eV of their bottom, the conduction bands have minima at a point near k = (0.22, 0, −0.02) (2 valleys). Here k is in the reciprocal axes of the conventional cell. Valleys with a barrier of under 15 meV between them count as one."]}, "run_times": {"this_property": ["r²SCAN+SOC single point with band energies, 7 runs (14 atoms, 48 k-points): from 10 s (bands at 25 k-points) to 37 s (bands at 80 k-points) on 16 vCPUs, summing to 2.7 min.", "Gaussian-process model of a hybrid's correction to the bands, 3 runs: 1 to 2 s each on 4 vCPUs (AMD EPYC), summing to 5 s.", "HSE06+SOC single point with band energies, 2 runs (14 atoms, 3×3×3 k-mesh, light settings): 49 s (bands at 12 k-points) and 2.0 min (bands at 18 k-points) on 16 vCPUs.", "BoltzTraP2, band interpolation and Boltzmann transport (14 atoms, 11 bands, 327 irreducible k-points): 8 s on 4 vCPUs (AMD EPYC).", "BoltzTraP2, band interpolation and search for valleys (14 atoms, 11 bands, 327 irreducible k-points): 3 s on 4 vCPUs (AMD EPYC).", "Together these used 89 vCPU-minutes."]}}